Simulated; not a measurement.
{"formula": "Ca3TeS2", "space_group": "P-3m1", "property": "Seebeck coefficient against doping and temperature", "of": {"carriers": "electrons"}, "method": {"name": "Boltzmann equation at a constant relaxation time, on r²SCAN's bands with spin–orbit coupling and without rVV10", "program": "The DFT code and BoltzTraP2 26.3.1", "known_error": "In our only tests with gaps over 1 eV in r²SCAN, on three oxides and TiCoSb, whose gaps reach 2.2 eV, it fell short of all 14 measured coefficients, typically by a third. Our checks add no k-points between the lines that a note describes, so a value can occasionally be off by several times what they show, above all where many bands cross near an edge, as in a supercell."}, "notes": ["Each mass is that of one parabolic band with as many electrons and the same conductivity or Seebeck coefficient.", "The values without an axis are for grains of all orientations side by side.", "While one sign of carrier conducts, the coefficient depends on how the relaxation time changes with energy, and not on its length. The second set of values has scattering in proportion to the density of states, which in doped crystals missed measurements by more, nearly always falling short, and sometimes had the wrong sign.", "The highest power factor is sought among the dopings of 10¹⁷ to 10²¹ per cm³ that give the coefficient the carriers' own sign, and leave the Fermi level within 0.5 eV of the gap.", "Doping only moves the Fermi level in the static crystal's bands, which is crude at 10²¹ per cm³. Phonon drag and polarons are left out, and whether the crystal can be so doped or so heated isn't calculated.", "The remaining notes are on the crystal's structure and ground state.", "The gap in r²SCAN+rVV10 is typically 20 to 30% too narrow, by our tests.", "With spin–orbit coupling a gap in r²SCAN+rVV10 is usually too narrow, so it needn't be nearer the real one than the gap without."], "structure": {"cell": {"a": 4.16, "c": 10.266}, "sites": [["Ca", "1a", 0, 0, 0], ["Ca", "2d", "1/3", "2/3", 0.3102], ["Te", "1b", 0, 0, 0.5], ["S", "2d", "1/3", "2/3", 0.8445]], "relaxed_in": "r²SCAN+rVV10", "starting_structure": "a calculated one from the Open Quantum Materials Database"}, "values": {"net_doping_per_cm3": [1e+18, 1e+19, 1e+20, 1e+21], "seebeck_coefficient_microvolt_per_K": {"300 K": [-499, -303, -127, -32], "600 K": [-589, -392, -202, -62], "900 K": [-642, -444, -251, -89]}, "seebeck_coefficient_with_scattering_by_density_of_states_microvolt_per_K": {"300 K": [-454, -259, -93, -17], "600 K": [-542, -344, -159, -34], "900 K": [-592, -395, -203, -53]}, "seebeck_coefficient_by_axis_microvolt_per_K": {"a": {"300 K": [-499, -303, -127, -32], "600 K": [-589, -392, -202, -64], "900 K": [-642, -445, -252, -93]}, "c": {"300 K": [-499, -303, -127, -31], "600 K": [-589, -391, -202, -60], "900 K": [-640, -442, -248, -82]}}, "conductivity_over_relaxation_time_1e18_per_ohm_m_s": {"300 K": [0.068, 0.68, 6.7, 59], "600 K": [0.066, 0.66, 6.5, 58], "900 K": [0.063, 0.63, 6.2, 56]}, "conductivity_over_relaxation_time_by_axis_1e18_per_ohm_m_s": {"a": {"300 K": [0.07, 0.69, 6.8, 60], "600 K": [0.067, 0.67, 6.6, 59], "900 K": [0.065, 0.65, 6.4, 58]}, "c": {"300 K": [0.065, 0.65, 6.4, 56], "600 K": [0.063, 0.63, 6.2, 55], "900 K": [0.06, 0.6, 5.9, 52]}}, "undoped_seebeck_coefficient_microvolt_per_K": {"600 K": -322, "900 K": -294}, "undoped_seebeck_coefficient_with_scattering_by_density_of_states_microvolt_per_K": {"600 K": -2, "900 K": -64}, "undoped_seebeck_coefficient_by_axis_microvolt_per_K": {"a": {"600 K": -93, "900 K": -130}, "c": {"600 K": -1205, "900 K": -908}}, "undoped_conductivity_over_relaxation_time_1e18_per_ohm_m_s": {"600 K": 1.7e-05, "900 K": 0.0022}, "undoped_conductivity_over_relaxation_time_by_axis_1e18_per_ohm_m_s": {"a": {"600 K": 2e-05, "900 K": 0.0026}, "c": {"600 K": 1e-05, "900 K": 0.0014}}, "undoped_carriers_of_each_sign_per_cm3": {"600 K": 150000000000000.0, "900 K": 2.2e+16}, "fermi_level_above_the_conduction_band_bottom_eV": {"300 K": [-0.08, -0.02, 0.06, 0.32], "600 K": [-0.23, -0.1, 0.03, 0.32], "900 K": [-0.39, -0.21, -0.01, 0.3]}, "conductivity_mass_in_electron_masses": {"300 K": [0.41, 0.41, 0.42, 0.48], "600 K": [0.43, 0.43, 0.44, 0.49], "900 K": [0.45, 0.45, 0.45, 0.5]}, "seebeck_mass_in_electron_masses": {"300 K": [1.0, 1.0, 1.0, 1.1], "600 K": [1.0, 1.1, 1.1, 1.1], "900 K": [1.1, 1.1, 1.1, 1.1]}, "highest_power_factor_over_relaxation_time_1e10_W_per_m_K2_s": {"300 K": 11, "600 K": 29, "900 K": 51}, "doping_at_that_power_factor_per_cm3": {"300 K": 9e+19, "600 K": 3e+20, "900 K": 4e+20}, "seebeck_coefficient_at_that_power_factor_microvolt_per_K": {"300 K": -132, "600 K": -136, "900 K": -144}, "gap_of_these_bands_eV": 1.33}, "ground_state": {"method": "r²SCAN+rVV10", "program": "dft", "energy_above_hull_meV_per_atom": 46, "magnetic_order": "none"}, "notes_on_the_results": {"notes": ["The bands have a gap of 1.33 eV, against a gap of 1.58 eV without spin–orbit coupling.", "Within 0.3 eV of their bottom, the conduction bands have minima at M (3 valleys). Valleys with a barrier of under 15 meV between them count as one. Where two bands cross, the interpolation can make the crossing look like a valley.", "The sums count the calculated bands' states within 1.2 eV of the band edges, with BoltzTraP2's limit on the Fermi function's argument (fd._FD_XMAX) set to 60. For the second set, our script finds the mean squared velocity at each energy in bins of 0.005 meV, on up to eight randomly shifted k-meshes.", "BoltzTraP2 interpolated the bands from 481 k-points that symmetry leaves distinct, and misses further points near the edges by about 1 meV. The crystal's lattice planes lie up to 10.3 Å apart, so each k-point near a band edge was put on a line of 12 across the zone, at right angles to those planes. As a check, the sums were repeated with lines of half as many, and with a Fourier series that is smoother from one line to the next, each time with other random shifts. That changes the given tables of Seebeck coefficients and conductivities by 1% or less, with a coefficient's size taken as at least 86 μV/K and at most 500.", "The undoped values hang on the gap, and the coefficient above all on the assumption that electrons and holes have the same relaxation time. At 600 and 900 K they hold only for a perfect crystal, since a real one's defects can outnumber so few carriers. At 300 K so few carriers cross the gap that they aren't given."]}, "run_times": {"this_property": ["r²SCAN single point, 2 runs (6 atoms): 6 s (72 k-points) and 11 s (243 k-points) on 4 vCPUs (AMD EPYC).", "r²SCAN single point with band energies, 2 runs (6 atoms, 72 k-points): 7 s (bands at 11 k-points) and 11 s (bands at 58 k-points) on 4 vCPUs (AMD EPYC).", "r²SCAN+SOC single point with band energies, 3 runs (6 atoms, 72 k-points): from 12 s (bands at 31 k-points) to 22 s (bands at 103 k-points) on 16 vCPUs (Intel Xeon), summing to 49 s.", "r²SCAN+SOC single point with band energies, 2 runs (6 atoms, 72 k-points): 86 s (bands at 141 k-points) and 2.0 min (bands at 142 k-points) on 4 vCPUs (Intel Xeon).", "BoltzTraP2, band interpolation and Boltzmann transport, 3 runs (6 atoms, 4 bands): from 10 s to 10 s (both of those: 481 irreducible k-points) on 4 vCPUs (AMD EPYC), summing to 30 s.", "BoltzTraP2, band interpolation and search for valleys (6 atoms, 4 bands, 204 irreducible k-points): 2 s on 4 vCPUs (AMD EPYC).", "Together these used 31 vCPU-minutes."]}}